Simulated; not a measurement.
{"formula": "ZnS", "space_group": "F-43m", "property": "the thermal expansion, the Grüneisen parameter, and the volume and bulk modulus when warm", "method": {"name": "quasi-harmonic phonons, starting from the crystal as relaxed in r²SCAN", "program": "The DFT code; the learned potential PET-OMAD; the learned potential PET-MAD; the learned potential PET-OMat", "settings": {"functional": "r2SCAN", "axes": false}, "run_in": "r²SCAN", "by_quantity": ["bulk modulus: r²SCAN, Reuss's bound at 300 K", "Grüneisen parameter, linear thermal expansion: r²SCAN, quasi-harmonic to first order, at 300 K", "heat capacity: r²SCAN, quasi-harmonic to first order, at constant pressure, with the electrons' part, if any, at 300 K", "mean linear thermal expansion: r²SCAN, quasi-harmonic to first order"], "in_general": "Phonons at a few wavevectors are calculated with the crystal pulled and pushed, after relaxing it in the chosen functional. Grüneisen's relation gives the expansion, at the volume of 0 K. Further anharmonicity and magnetic disorder are left out. For 50 simple crystals at 300 K, PBEsol and r²SCAN were typically 5–10% off measurement, and one time in ten a quarter off (Adachi, 2009; Corruccini and Gniewek, 1961; others). The DFT code gives the forces and stresses. Our own scripts take the compliance and the phonons by finite differences, and sum over the modes. Learned potentials, on structures that they relaxed, usually guide the choice of wavevectors and swelling.", "caveats": ["Learned potentials only chose its wavevectors and screened its stability.", "This first-order formula was chosen here over the full quasi-harmonic one because it matched measured expansions better, and this crystal may have been among those compared."]}, "caution": "Some of these results are doubtful; see the notes after them.", "values": {"mean_linear_thermal_expansion_at_300_K_by_r²SCAN_in_10⁻⁶/K": 7.1, "mean_linear_thermal_expansion_from_300_to_1000_K_by_r²SCAN_in_10⁻⁶/K": 8.0, "mean_Grüneisen_parameter_at_300_K_by_r²SCAN": 0.87, "thermal_pressure_coefficient_at_300_K_by_r²SCAN_in_MPa/K": 1.65, "Reuss_bulk_modulus_at_300_K_by_r²SCAN_in_GPa": "76.2 (and 78.7 at 0 K without vibrations)", "heat_capacity_at_constant_pressure_at_300_K_by_r²SCAN_in_J/(K·mol_of_atoms)": 22.6, "volume_at_300_K_with_vibrations_by_r²SCAN_in_Å³_per_atom": "19.74 (and 19.57 without them)", "mean_linear_thermal_expansion_at_300_K_in_the_full_quasi-harmonic_approximation_by_r²SCAN_in_10⁻⁶/K": 7.3, "share_of_the_positive_part_of_the_expansion_at_300_K_that_modes_with_a_negative_Grüneisen_parameter_cancel_by_r²SCAN_in_%": 9}, "structure": {"cell": {"a": 5.39}, "sites": [["Zn", "4a", 0, 0, 0], ["S", "4c", 0.25, 0.25, 0.25]], "relaxed_in": "r²SCAN", "starting_structure": "a measured one from the Crystallography Open Database"}, "notes_on_the_results": {"notes": ["Thermal expansion, quasi-harmonic to first order, in the DFT code with r²SCAN. The phonons are frozen waves at 6 special wavevectors, in supercells of up to 12 atoms, with the crystal pulled and pushed by up to 0.8%. As a check, a set that samples the zone more coarsely (5 special wavevectors, in supercells of up to 8 atoms) gives a mean coefficient of 7.2 × 10⁻⁶/K and a mean Grüneisen parameter of 0.88. Both sets were chosen by the learned potentials PET-OMAD and PET-MAD, which give 6.5 and 7.4 × 10⁻⁶/K for the mean coefficient, on structures that the potentials relaxed and DFT didn't.", "At 300 K the mean linear coefficient is 7.1 × 10⁻⁶/K. The mean coefficient is 2.3 at 100 K, 5.9 at 200 K, 7.6 at 400 K, 7.9 at 500 K, 8.1 at 700 K, 8.2 at 1000 K and 8.3 at 1300 K, and averages 8.0 from 300 to 1000 K. The modes and the stiffness are kept as at 0 K, so a real crystal's coefficient usually rises further when hot.", "At 300 K the coefficient is the mean Grüneisen parameter, 0.87, times the heat capacity, 1.90 J/(K cm³), over three times the bulk modulus, 77.2 GPa by Reuss's bound, all at the volume that zero-point motion gives at 0 K. The first two multiply to the thermal pressure coefficient, by which the pressure rises at fixed volume: 1.65 MPa/K. The full quasi-harmonic approximation, which lets the crystal soften as it swells and here, as a simplification, takes each frequency as a straight line in the strain, gives 7.3 × 10⁻⁶/K, and in insulators tends to overshoot.", "The lowest third of the modes, at 89 cm⁻¹ on average and with 81% of their kinetic energy on Zn, have a Grüneisen parameter of −0.13, and add −0.4 × 10⁻⁶/K to the mean coefficient. For the middle third (231 cm⁻¹, 57% on Zn) those are 1.39 and 3.8, and for the highest (319 cm⁻¹, 88% on S) 1.49 and 3.7. In the coarser set of wavevectors the parameters differ from these by up to 0.06, and the frequencies by up to 3%. Modes with a negative Grüneisen parameter cancel 9% of what the rest adds. In the coarser set that share is 10%.", "Zero-point motion changes the static crystal's volume by +0.53%, and warming to 300 K by a further +0.34%, which makes 19.74 Å³ per atom. That takes the bulk modulus from the static crystal's 78.7 GPa to 76.2. The heat capacity at 300 K is 22.5 J/(K·mol of atoms) at constant volume, and 22.6 at constant pressure.", "The calculated modes' frequencies follow, in cm⁻¹ at the volume of 0 K, with each one's Grüneisen parameter under an even pressure in brackets. At q = (1/6, 1/6, 1/6), which stands for 7.4% of the zone: 2 × 44 (−0.37), 100 (1.13), 2 × 275 (1.80), 339 (1.12). At L, which stands for 3.7% of the zone: 2 × 72 (−0.99), 196 (0.86), 2 × 286 (1.83), 336 (1.36). At q = (1/2, 1/6, 1/6), which stands for 22.2% of the zone: 78 (−0.36), 86 (0.14), 154 (1.10), 289 (1.79), 291 (1.74), 335 (1.21). At q = (1/2, 1/2, 1/6), which stands for 22.2% of the zone: 78 (−0.62), 102 (0.24), 178 (1.04), 287 (1.83), 301 (1.58), 335 (1.38). At q = (5/6, 1/6, 1/6), which stands for 22.2% of the zone: 91 (−0.53), 107 (0.09), 196 (1.11), 302 (1.77), 306 (1.54), 331 (1.42). At q = (5/6, 1/2, 1/6), which stands for 22.2% of the zone: 97 (−0.06), 118 (0.25), 187 (1.16), 299 (1.64), 307 (1.50), 335 (1.53). Here q is in the reciprocal axes of the conventional cell.", "In DFT the crystal is stable at the wavevectors that were calculated, near the volume that zero-point motion gives it, and hasn't been tested elsewhere. It is stable throughout the zone in the learned potentials PET-OMAD, PET-MAD and PET-OMat, on structures that the potentials relaxed and DFT didn't. Left out are defects, melting and other changes of phase, and any anharmonicity beyond the modes' shift with strain."]}, "run_times": {"this_calculation": ["The learned potential PET-OMAD, relaxation, and quasi-harmonic phonons in supercells (2-atom unit cell): 19 s on 4 vCPUs (AMD EPYC).", "The learned potential PET-MAD, relaxation, and quasi-harmonic phonons in supercells (2-atom unit cell): 29 s on 4 vCPUs (AMD EPYC).", "The learned potential PET-OMat, relaxation, and quasi-harmonic phonons in supercells (2-atom unit cell): 19 s on 4 vCPUs (AMD EPYC).", "r²SCAN single point, 64 runs: from 2 s (2 atoms, 8×8×8 k-mesh) to 2.0 min (12 atoms, 70 k-points) on 4 vCPUs (Intel Xeon), summing to 59 min.", "Together these used 4.0 vCPU-hours."]}}